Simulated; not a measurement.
{"formula": "FeCoAs", "space_group": "F-43m", "property": "relaxed structure and formation energy", "method": {"name": "r²SCAN", "program": "dft", "known_error": "On magnetic metals in our tests, it missed measured formation enthalpies by 0.08 eV per atom and volumes by 2% on average. Its competing phases and elements may have used any of our builds. Put on one zero, their energies agreed within 0.13 meV per atom in nine of ten, but about one magnetic run in fifty ended in another state."}, "notes": ["A learned potential took the relaxation's first steps, and DFT finished it. No distortion of lower symmetry was looked for, except any that an order of spins or orbitals brings, so the crystal may be unstable against one.", "The hull is built from a list of measured and predicted phases of these elements, in the same method. Most of those were relaxed by a learned potential and then loosely by DFT, which in a few left the potential's cell as it was.", "In our tests the cohesive energies of 22 transition metals missed by 0.4 eV per atom on average, and a compound carries its elements' errors in proportion.", "The states at the Fermi level are averaged over about 0.1 eV.", "r²SCAN puts the magnetic metals Cr, Fe and Co too low in energy beside many of their compounds, so one that has been made can seem unstable, most of all where that element is among its competing phases. In our tests, the formation energies of CoSb, Co₂P, Zr₂Co, HfCo₂, FeGe, FeSi and Cr₃Si lay about 0.1 to 0.2 eV per atom above measured ones, but those of Pt's alloys with Cr or Fe (CrPt₃, FePt, FePt₃ and Fe₃Pt) lay about as far below.", "r²SCAN can give a metal moments that are too large, or that the real one lacks, and can choose the wrong order."], "values": {"formation_energy_eV_per_atom": -0.146, "energy_above_hull_meV_per_atom": 87, "cohesive_energy_eV_per_atom": 4.23, "band_gap_eV": 0.0, "states_at_fermi_level_per_eV_per_atom": 0.24, "unenhanced_sommerfeld_coefficient_mJ_per_K2_per_mol_of_atoms": 0.58, "density_g_per_cm3": 7.61, "volume_Å3_per_atom": 13.8, "magnetic_order": "ferromagnetic", "kind_of_order_is_decided_in_this_method": true, "net_moment_μB_per_formula_unit": 4.0, "dimensions_of_bonding": 3, "is_polar": false, "nearest_neighbours_Å": {"Co–As": 2.38, "Fe–Co": 2.38}, "neighbours": {"Fe": "4 Co at 2.38 Å and 6 As at 2.75 Å", "Co": "4 As at 2.38 Å and 4 Fe at 2.38 Å [CoAs₄ tetrahedron]", "As": "4 Co at 2.38 Å and 6 Fe at 2.75 Å"}, "shortest_distances_of_other_pairs_Å": {"Fe–Fe": 3.88, "Co–Co": 3.88}, "lowest_mixture_of_other_formulas": [{"formula": "CoAs3", "space_group": "Im-3", "share_of_atoms": 0.444, "formation_energy_eV_per_atom": -0.285, "structure_is_from": "the Materials Project"}, {"formula": "Fe5Co3", "space_group": "Im-3m", "share_of_atoms": 0.333, "formation_energy_eV_per_atom": -0.182, "structure_is_from": "the Materials Project"}, {"formula": "Fe9Co7", "space_group": "Pm-3m", "share_of_atoms": 0.222, "formation_energy_eV_per_atom": -0.205, "structure_is_from": "the Materials Project"}], "energy_above_that_mixture_meV_per_atom": 87}, "structure": {"cell": {"a": 5.492}, "sites": [["Fe", "4a", 0, 0, 0], ["Co", "4c", 0.25, 0.25, 0.25], ["As", "4b", 0.5, 0.5, 0.5]], "relaxed_in": "r²SCAN", "before_relaxation": {"source": "a calculated one from the Open Quantum Materials Database", "space_group": "F-43m", "cell": {"a": 5.513}, "sites": [["Fe", "4a", 0, 0, 0], ["Co", "4c", 0.25, 0.25, 0.25], ["As", "4b", 0.5, 0.5, 0.5]]}}, "notes_on_the_results": {"notes": ["Through its 6 As, Fe shares faces with 4 Co, edges with 12 Fe, and corners with 6 Fe (Fe–As–Fe 180°) and 12 Co. Through its 4 As, Co shares faces with 4 Fe, and corners with 12 Fe and 12 Co (Co–As–Co 109°).", "The formation energy is relative to ferromagnetic bcc Fe, ferromagnetic fcc Co (lower in r²SCAN than its usual form) and black As (not its usual form).", "Another structure of this formula, one built by analogy with a form of MnCoAs, in space group Pnma, lies 112 meV per atom above the crystal."]}, "run_times": {"relaxation_and_ground_state": ["The learned potential PET-OMat, first guess at the structure, which DFT may not use (3 atoms): 8 s on 4 vCPUs (AMD EPYC).", "r²SCAN single point, 11 runs: from 6 s (3 atoms, 6×6×6 k-mesh, spin-polarised) to 98 s (12 atoms, 256 k-points, spin-polarised, light settings) on 4 vCPUs (Intel Xeon), summing to 4.8 min.", "r²SCAN single point (12 atoms, 256 k-points, spin-polarised, light settings): 17 s on 16 vCPUs (Intel Xeon).", "r²SCAN relaxation (3 atoms, 1,024 k-points, spin-polarised, 5 steps): 18 s on 4 vCPUs (Intel Xeon).", "r²SCAN relaxation, 2 runs (spin-polarised): 14 s (6 atoms, 500 k-points, 5 steps) and 16 s (3 atoms, 17×17×17 k-mesh, 4 steps) on 16 vCPUs (Intel Xeon).", "r²SCAN single point with band energies, 3 runs (3 atoms, 17×17×17 k-mesh, spin-polarised): from 26 s (bands at 15 k-points) to 31 s (bands at 177 k-points) on 4 vCPUs (Intel Xeon), summing to 85 s.", "Together these used 39 vCPU-minutes."]}}